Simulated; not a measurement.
{"formula": "Li2SrHfF8", "space_group": "I-4", "property": "spin–orbit splittings at the band edges", "method": {"name": "r²SCAN with spin–orbit coupling", "program": "dft", "known_error": "In our tests on 11 semiconductors with no atom heavier than tellurium, r²SCAN's split-off energies were typically 5% under the measured ones (in Carrier and Wei, arXiv:cond-mat/0403409), while its gaps are usually too narrow, and its spin splittings have had only one test against measurement (Sakano et al., arXiv:1205.3005)."}, "notes": ["The bands, and so the gap, were made self-consistent with spin–orbit coupling, with no atom moved.", "Coordinates of k are in the reciprocal axes of the conventional cell.", "The remaining notes are on the crystal's structure and ground state.", "The gap of a halide in r²SCAN is typically 25 to 35% too narrow, by our tests."], "values": {"r²SCAN_gap_without_the_coupling_eV": 7.8, "r²SCAN_gap_with_the_coupling_eV": 7.78, "valence_top_at": "near k = (0.1, 0.22, 0.96)", "conduction_bottom_at": "zone-boundary point k = (0.5, 0.5, 0.5)", "valence_spin_splitting_meV": 1, "conduction_spin_splitting_meV": 16}, "structure": {"cell": {"a": 5.157, "c": 10.922}, "sites": [["Li", "2a", 0, 0, 0], ["Li", "2c", 0, 0.5, 0.25], ["Sr", "2b", 0, 0, 0.5], ["Hf", "2d", 0, 0.5, 0.75], ["F", "8g", 0.1304, 0.2849, 0.9077], ["F", "8g", 0.1854, 0.7883, 0.3135]], "relaxed_in": "r²SCAN", "starting_structure": "a calculated one, made by putting other elements into a structure from the Materials Project or the Crystallography Open Database and relaxing it with the learned potential PET-OMat"}, "ground_state": {"method": "r²SCAN", "program": "dft", "energy_above_hull_meV_per_atom": 5, "magnetic_order": "none"}, "notes_on_the_results": {"notes": ["Without the coupling, neither edge is a threefold level that lies clear of the other bands, so no split-off energy is given.", "Spins at the valence edge: the band's two branches lie within 1 meV of each other. The edge is a valley away from the k-points at which time reversal makes them meet, so it has no linear coefficient.", "Spins at the conduction edge: the band's two branches lie 16 meV apart, with their spins along [0 0 1]. The edge is a valley away from the k-points at which time reversal makes them meet, so it has no linear coefficient."]}, "run_times": {"this_property": ["r²SCAN+SOC single point with band energies (12 atoms, 75 k-points, with a search for the band edges over many further k-points): 23 s on 16 vCPUs (AMD EPYC)."]}}